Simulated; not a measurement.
{"formula": "LuMo6Se8", "space_group": "R-3", "property": "orbital make-up of the electronic states", "method": {"name": "r²SCAN, with Löwdin's projections of the states", "program": "our DFT code", "known_error": "In our tests on 61 crystals, our DFT code and VASP agreed within 0.05 eV on a centre and 1 point on a share nine times in ten, but another choice of orbitals often changes a share by 10 to 60% of itself, and typically moves a centre by 0.1 eV, or by 0.3 for an early metal's d and 0.7 for a metal's p."}, "notes": ["Our DFT code projects the states on free atoms' orbitals, made orthogonal by Löwdin's method, and our own script averages over energy, so counts and shares are approximate.", "A shell's centre is the mean energy of the middle 80% of its filled states, over all its element's atoms, and its marks are the means around their 10% and 90% points. Its count includes its share of the bonds, so a formally empty shell has one too.", "Energies are from the Fermi level, and states are counted down to −12 eV, or −17 for Lu 5d, Mo 4d and Se 4p. A shell may have gaps between its marks, so its centre is a mean and needn't be a level. Weight in a distant band can pull a mark far out, and the centre too.", "Densities of states are of both spins, and are converged to about 5%, except beside narrow peaks and in dips. Those at the Fermi level are averaged over about 0.1 eV, so beside a steep edge they take in its tail.", "The rest of the states lies in shells that aren't named, such as most elements' outer s, or in no orbital, as between the atoms. Most metals' empty p shells aren't projected on, so their neighbours' counts and shares take in part of that weight.", "The d shell of Lu is wide enough to take in part of the neighbours' states, so its weight in the filled states and at the Fermi level can be too high.", "r²SCAN puts Lu's filled 4f levels too high, so their centre is too shallow.", "These states are calculated without spin–orbit coupling, which would split Lu 4f and Se 4p."], "structure": {"cell": {"a": 9.5, "c": 11.722}, "sites": [["Lu", "3a", 0, 0, 0], ["Mo", "18f", 0.0182, 0.1699, 0.4055], ["Se", "6c", 0, 0, 0.2345], ["Se", "18f", 0.0066, 0.6256, 0.7481]], "relaxed_in": "r²SCAN", "starting_structure": "a calculated one from the Materials Project"}, "values": {"filled_shells": {"Lu 5d": {"electrons_per_atom": 1.8, "centre_eV": null, "lower_mark_eV": null, "upper_mark_eV": -0.9}, "Lu 4f": {"electrons_per_atom": 14.0, "centre_eV": -6.22, "lower_mark_eV": -6.3, "upper_mark_eV": -6.2}, "Mo 4d": {"electrons_per_atom": 5.2, "centre_eV": -2.47, "lower_mark_eV": -6.1, "upper_mark_eV": -0.6}, "Se 4p": {"electrons_per_atom": 4.4, "centre_eV": -3.6, "lower_mark_eV": -5.6, "upper_mark_eV": -1.4}}, "states_at_the_fermi_level_per_eV_per_atom": 0.49, "mean_states_per_eV_per_atom_in_ranges_from_the_fermi_level": {"−1.5 to 0 eV": 0.74, "−0.3 to 0 eV": 0.46, "0 to 0.3 eV": 0.22, "0 to 1.5 eV": 0.17}, "shares_at_the_fermi_level_percent": {"Mo 4d": 66, "Se 4p": 28, "Lu 5d": 3, "the rest": 4}, "states_at_the_fermi_level_per_eV_per_atom_of_its_element": {"Lu 5d": 0.18, "Lu 4f": 0.001, "Mo 4d": 0.8, "Se 4p": 0.25}}, "ground_state": {"method": "r²SCAN", "program": "our DFT code", "energy_above_hull_meV_per_atom": 33, "magnetic_order": "none"}, "notes_on_the_results": {"notes": ["Part of Lu 5d lies far down, among the s bands, which pull its lower mark down to −13.5 eV, and can pull its centre too, which comes out at −4.71 eV, so neither is given as a value.", "Within 1.5 eV of the Fermi level the density of states, per eV and atom and averaged over about 0.1 eV, is highest (1.14) at −1.35 eV. Unaveraged, it is under 0.002, as in a gap or a very light band, from about +0.23 to +1.23 eV.", "The remaining notes are on the crystal's structure and ground state.", "The ground state's Fermi level lies about 0.2 eV below a gap of about 1.0 eV, with 1 hole between them for every 15 atoms."]}, "run_times": {"this_property": ["Our DFT code, r²SCAN single point with density of states (15 atoms, 6×6×6 k-mesh, 10×10×10 k-mesh for the density of states): 34 s on 16 vCPUs (AMD EPYC)."]}}